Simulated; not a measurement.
{"material": "amorphous Al₀.₅Hf₀.₅O₁.₀₇N₀.₄₆ on 4H-SiC", "family": "amorphous insulators on GaN and silicon carbide", "design": {"channel": "4H-SiC", "host": "Hf", "guest": "Al", "share": 0.5, "nitrogen": 0.3}, "what": "one periodic stack of amorphous Al₀.₅Hf₀.₅O₁.₀₇N₀.₄₆ and 4H-SiC(0001), with two interfaces", "formula": "Al21Hf21C120H24N23O51Si120", "method": "Quenched from the melt with the learned potential PET-MAD, and partly relaxed in r²SCAN with the channel's inner planes held. The barriers use this stack's line-up, HSE06 edges for the channel, and dielectric-dependent PBE0 edges for the vibrating glass. The channel is two mirrored halves, whose backs are capped with hydrogen and face each other across a gap.", "check_against_measurements": {"summary": "Barriers for holes were compared with 18 photoemission values from three groups, mostly of simple oxides on GaN. A change of insulator within one group's values was 0.63 eV off, against 1.03 eV for predicting no change, but among the metal oxides alone it was hardly better than predicting no change. Barriers for electrons failed the same check (1.6 eV off, no better than no change), and oxynitrides, the interface's own dipole and the other properties are unchecked.", "properties": {"barrier for holes": {"bar": "missed, with an error in a change of 0.63 eV, where 0.5 was allowed and predicting no change gives 1.03", "least_change_taken_as_resolved": "0.65 eV"}}, "failed": {"barrier for electrons": "an error in a change of 1.63 eV, against a bar of 0.50 and 1.60 for predicting no change"}}, "known_limit": "Against 12 measured cases on GaN and SiC, ten of this method's conduction edges were within about 0.8 eV, as often high as low. MgO's was about 3 eV too low, and that of an oxide of Al and Ti 1.5 eV too high. So a change in the barrier for electrons between insulators was no better than predicting none.", "caveats": ["By our own rule, a cell is partly crystallised if its cations' strongest Bragg peak is over half a perfect crystal's. Glassy ones have 0.15 to 0.4 of it, and some lie between.", "The hybrid's gaps of these glasses can miss those of real films by about 2 eV either way. Silica's is 9.9 eV against a measured 8.9 (Afanas'ev and Stesmans, 2000), and MgO's barriers on GaN are 2.3 eV for holes and 0.1 for electrons, against a measured 1.2 and 2.8 (Supardan and colleagues, 2019)."], "against_photoemission": "This very pair wasn't compared. In the check's Al₂Hf₂O₇ on 4H-SiC, the insulator's conduction edge over the channel's valence edge is 0.24 eV below one group's measured value, and the barrier for holes is 1.01 eV above one group's measured value. Nitrogen moves the valence edge, and this design may miss by another amount.", "quench_ps": 13.8, "partly_crystallised": false, "strongest_bragg_peak_of_the_cations": 0.179, "barriers_ev": {"electrons": 0.87, "holes": 0.767}, "r2scan_gap_at_one_k_point_ev": 2.383, "largest_force_left_ev_angstrom": 0.118, "structure_from_learned_potential": {"lattice_angstrom": [[9.228, 5.328, 0.0], [-9.228, 5.328, 0.0], [0.0, 0.0, 43.4]], "sites_fractional": [["Si", 0.002, 0.4987, 0.6301], ["Si", 0.169, 0.8299, 0.6319], ["Si", 0.0038, 0.9982, 0.6305], ["Si", 0.1687, 0.3357, 0.6319], ["Si", 0.3384, 0.6689, 0.6309], ["Si", 0.3303, 0.1665, 0.635], ["Si", 0.5006, 0.4979, 0.6331], ["Si", 0.6685, 0.8337, 0.6324], ["Si", 0.5015, 0.9994, 0.6303], ["Si", 0.6664, 0.3302, 0.6311], ["Si", 0.8348, 0.6654, 0.6287], ["Si", 0.8362, 0.1678, 0.6324], ["C", 0.1689, 0.665, 0.6167], ["C", 0.3337, 0.0004, 0.6182], ["C", 0.1675, 0.168, 0.6174], ["C", 0.3355, 0.5003, 0.6174], ["C", 0.5036, 0.8348, 0.6163], ["C", 0.4992, 0.3304, 0.6183], ["C", 0.6669, 0.6665, 0.6173], ["C", 0.8356, 0.0005, 0.6181], ["C", 0.6692, 0.1658, 0.6173], ["C", 0.8334, 0.4963, 0.6162], ["C", 0.0035, 0.8324, 0.6163], ["C", 0.0007, 0.3322, 0.6171], ["Si", 0.1671, 0.6665, 0.5732], ["Si", 0.3331, 0.0004, 0.574], ["Si", 0.1673, 0.1672, 0.5738], ["Si", 0.3338, 0.4999, 0.5737], ["Si", 0.5007, 0.8335, 0.5732], ["Si", 0.4993, 0.3325, 0.5742], ["Si", 0.666, 0.6666, 0.5736], ["Si", 0.8335, 0.0002, 0.5738], ["Si", 0.6671, 0.1665, 0.5734], ["Si", 0.8329, 0.4989, 0.5729], ["Si", 0.001, 0.8336, 0.573], ["Si", 0.0, 0.3328, 0.5733], ["C", 0.1667, 0.5, 0.559], ["C", 0.3333, 0.8333, 0.559], ["C", 0.1667, 1.0, 0.559], ["C", 0.3333, 0.3333, 0.559], ["C", 0.5, 0.6667, 0.559], ["C", 0.5, 0.1667, 0.559], ["C", 0.6667, 0.5, 0.559], ["C", 0.8333, 0.8333, 0.559], ["C", 0.6667, 1.0, 0.559], ["C", 0.8333, 0.3333, 0.559], ["C", 0.0, 0.6667, 0.559], ["C", 0.0, 0.1667, 0.559], ["Si", 0.1667, 0.5, 0.5154], ["Si", 0.3333, 0.8333, 0.5154], ["Si", 0.1667, 1.0, 0.5154], ["Si", 0.3333, 0.3333, 0.5154], ["Si", 0.5, 0.6667, 0.5154], ["Si", 0.5, 0.1667, 0.5154], ["Si", 0.6667, 0.5, 0.5154], ["Si", 0.8333, 0.8333, 0.5154], ["Si", 0.6667, 1.0, 0.5154], ["Si", 0.8333, 0.3333, 0.5154], ["Si", 0.0, 0.6667, 0.5154], ["Si", 0.0, 0.1667, 0.5154], ["C", 0.1667, 0.6667, 0.5009], ["C", 0.3333, 0.0, 0.5009], ["C", 0.1667, 0.1667, 0.5009], ["C", 0.3333, 0.5, 0.5009], ["C", 0.5, 0.8333, 0.5009], ["C", 0.5, 0.3333, 0.5009], ["C", 0.6667, 0.6667, 0.5009], ["C", 0.8333, 0.0, 0.5009], ["C", 0.6667, 0.1667, 0.5009], ["C", 0.8333, 0.5, 0.5009], ["C", 0.0, 0.8333, 0.5009], ["C", 0.0, 0.3333, 0.5009], ["Si", 0.1667, 0.6667, 0.4574], ["Si", 0.3333, 0.0, 0.4574], ["Si", 0.1667, 0.1667, 0.4574], ["Si", 0.3333, 0.5, 0.4574], ["Si", 0.5, 0.8333, 0.4574], ["Si", 0.5, 0.3333, 0.4574], ["Si", 0.6667, 0.6667, 0.4574], ["Si", 0.8333, 0.0, 0.4574], ["Si", 0.6667, 0.1667, 0.4574], ["Si", 0.8333, 0.5, 0.4574], ["Si", 0.0, 0.8333, 0.4574], ["Si", 0.0, 0.3333, 0.4574], ["C", 1.0, 0.5, 0.443], ["C", 0.1667, 0.8333, 0.443], ["C", 0.0, 0.0, 0.443], ["C", 0.1667, 0.3333, 0.443], ["C", 0.3333, 0.6667, 0.443], ["C", 0.3333, 0.1667, 0.443], ["C", 0.5, 0.5, 0.443], ["C", 0.6667, 0.8333, 0.443], ["C", 0.5, 1.0, 0.443], ["C", 0.6667, 0.3333, 0.443], ["C", 0.8333, 0.6667, 0.443], ["C", 0.8333, 0.1667, 0.443], ["Si", 1.0, 0.5, 0.3994], ["Si", 0.1667, 0.8333, 0.3994], ["Si", 0.0, 0.0, 0.3994], ["Si", 0.1667, 0.3333, 0.3994], ["Si", 0.3333, 0.6667, 0.3994], ["Si", 0.3333, 0.1667, 0.3994], ["Si", 0.5, 0.5, 0.3994], ["Si", 0.6667, 0.8333, 0.3994], ["Si", 0.5, 1.0, 0.3994], ["Si", 0.6667, 0.3333, 0.3994], ["Si", 0.8333, 0.6667, 0.3994], ["Si", 0.8333, 0.1667, 0.3994], ["C", 0.1667, 0.6667, 0.3848], ["C", 0.3333, 0.0, 0.3848], ["C", 0.1667, 0.1667, 0.3848], ["C", 0.3333, 0.5, 0.3848], ["C", 0.5, 0.8333, 0.3848], ["C", 0.5, 0.3333, 0.3848], ["C", 0.6667, 0.6667, 0.3848], ["C", 0.8333, 0.0, 0.3848], ["C", 0.6667, 0.1667, 0.3848], ["C", 0.8333, 0.5, 0.3848], ["C", 0.0, 0.8333, 0.3848], ["C", 0.0, 0.3333, 0.3848], ["H", 0.1667, 0.6667, 0.3602], ["H", 0.3333, 0.0, 0.3602], ["H", 0.1667, 0.1667, 0.3602], ["H", 0.3333, 0.5, 0.3602], ["H", 0.5, 0.8333, 0.3602], ["H", 0.5, 0.3333, 0.3602], ["H", 0.6667, 0.6667, 0.3602], ["H", 0.8333, 0.0, 0.3602], ["H", 0.6667, 0.1667, 0.3602], ["H", 0.8333, 0.5, 0.3602], ["H", 0.0, 0.8333, 0.3602], ["H", 0.0, 0.3333, 0.3602], ["Si", 0.9938, 0.5002, 0.9995], ["Si", 0.1619, 0.8316, 0.0001], ["Si", 0.0003, 0.0047, 0.998], ["Si", 0.1664, 0.3392, 0.0008], ["Si", 0.3285, 0.6698, 0.9992], ["Si", 0.3319, 0.1651, 0.0022], ["Si", 0.5011, 0.5009, 0.9996], ["Si", 0.6586, 0.8308, 0.9974], ["Si", 0.4983, 0.0021, 0.9971], ["Si", 0.6673, 0.3353, 0.0004], ["Si", 0.8319, 0.6709, 0.0003], ["Si", 0.8322, 0.1711, 0.9984], ["C", 0.1623, 0.666, 0.0145], ["C", 0.3311, 0.9978, 0.0142], ["C", 0.1649, 0.169, 0.0141], ["C", 0.3345, 0.5044, 0.0136], ["C", 0.4973, 0.8354, 0.0133], ["C", 0.4991, 0.3336, 0.0145], ["C", 0.6649, 0.6692, 0.0141], ["C", 0.8304, 0.0008, 0.0116], ["C", 0.6655, 0.1673, 0.0137], ["C", 0.8298, 0.5034, 0.0147], ["C", 0.9985, 0.8379, 0.014], ["C", 0.9975, 0.3341, 0.0143], ["Si", 0.1661, 0.6666, 0.0579], ["Si", 0.3333, 0.999, 0.0579], ["Si", 0.1657, 0.1665, 0.058], ["Si", 0.3339, 0.5013, 0.0577], ["Si", 0.4997, 0.8339, 0.0572], ["Si", 0.5003, 0.3337, 0.0582], ["Si", 0.6663, 0.6674, 0.0578], ["Si", 0.8326, 1.0, 0.0569], ["Si", 0.6665, 0.1663, 0.0576], ["Si", 0.8327, 0.5007, 0.0581], ["Si", 0.9998, 0.8344, 0.0579], ["Si", 0.9991, 0.3332, 0.0579], ["C", 0.1667, 0.5, 0.0724], ["C", 0.3333, 0.8333, 0.0724], ["C", 0.1667, 1.0, 0.0724], ["C", 0.3333, 0.3333, 0.0724], ["C", 0.5, 0.6667, 0.0724], ["C", 0.5, 0.1667, 0.0724], ["C", 0.6667, 0.5, 0.0724], ["C", 0.8333, 0.8333, 0.0724], ["C", 0.6667, 1.0, 0.0724], ["C", 0.8333, 0.3333, 0.0724], ["C", 0.0, 0.6667, 0.0724], ["C", 0.0, 0.1667, 0.0724], ["Si", 0.1667, 0.5, 0.116], ["Si", 0.3333, 0.8333, 0.116], ["Si", 0.1667, 1.0, 0.116], ["Si", 0.3333, 0.3333, 0.116], ["Si", 0.5, 0.6667, 0.116], ["Si", 0.5, 0.1667, 0.116], ["Si", 0.6667, 0.5, 0.116], ["Si", 0.8333, 0.8333, 0.116], ["Si", 0.6667, 1.0, 0.116], ["Si", 0.8333, 0.3333, 0.116], ["Si", 0.0, 0.6667, 0.116], ["Si", 0.0, 0.1667, 0.116], ["C", 0.1667, 0.6667, 0.1306], ["C", 0.3333, 0.0, 0.1306], ["C", 0.1667, 0.1667, 0.1306], ["C", 0.3333, 0.5, 0.1306], ["C", 0.5, 0.8333, 0.1306], ["C", 0.5, 0.3333, 0.1306], ["C", 0.6667, 0.6667, 0.1306], ["C", 0.8333, 0.0, 0.1306], ["C", 0.6667, 0.1667, 0.1306], ["C", 0.8333, 0.5, 0.1306], ["C", 0.0, 0.8333, 0.1306], ["C", 0.0, 0.3333, 0.1306], ["Si", 0.1667, 0.6667, 0.1741], ["Si", 0.3333, 0.0, 0.1741], ["Si", 0.1667, 0.1667, 0.1741], ["Si", 0.3333, 0.5, 0.1741], ["Si", 0.5, 0.8333, 0.1741], ["Si", 0.5, 0.3333, 0.1741], ["Si", 0.6667, 0.6667, 0.1741], ["Si", 0.8333, 0.0, 0.1741], ["Si", 0.6667, 0.1667, 0.1741], ["Si", 0.8333, 0.5, 0.1741], ["Si", 0.0, 0.8333, 0.1741], ["Si", 0.0, 0.3333, 0.1741], ["C", 1.0, 0.5, 0.1884], ["C", 0.1667, 0.8333, 0.1884], ["C", 0.0, 0.0, 0.1884], ["C", 0.1667, 0.3333, 0.1884], ["C", 0.3333, 0.6667, 0.1884], ["C", 0.3333, 0.1667, 0.1884], ["C", 0.5, 0.5, 0.1884], ["C", 0.6667, 0.8333, 0.1884], ["C", 0.5, 1.0, 0.1884], ["C", 0.6667, 0.3333, 0.1884], ["C", 0.8333, 0.6667, 0.1884], ["C", 0.8333, 0.1667, 0.1884], ["Si", 1.0, 0.5, 0.2321], ["Si", 0.1667, 0.8333, 0.2321], ["Si", 0.0, 0.0, 0.2321], ["Si", 0.1667, 0.3333, 0.2321], ["Si", 0.3333, 0.6667, 0.2321], ["Si", 0.3333, 0.1667, 0.2321], ["Si", 0.5, 0.5, 0.2321], ["Si", 0.6667, 0.8333, 0.2321], ["Si", 0.5, 1.0, 0.2321], ["Si", 0.6667, 0.3333, 0.2321], ["Si", 0.8333, 0.6667, 0.2321], ["Si", 0.8333, 0.1667, 0.2321], ["C", 0.1667, 0.6667, 0.2466], ["C", 0.3333, 0.0, 0.2466], ["C", 0.1667, 0.1667, 0.2466], ["C", 0.3333, 0.5, 0.2466], ["C", 0.5, 0.8333, 0.2466], ["C", 0.5, 0.3333, 0.2466], ["C", 0.6667, 0.6667, 0.2466], ["C", 0.8333, 0.0, 0.2466], ["C", 0.6667, 0.1667, 0.2466], ["C", 0.8333, 0.5, 0.2466], ["C", 0.0, 0.8333, 0.2466], ["C", 0.0, 0.3333, 0.2466], ["H", 0.1667, 0.6667, 0.2712], ["H", 0.3333, 0.0, 0.2712], ["H", 0.1667, 0.1667, 0.2712], ["H", 0.3333, 0.5, 0.2712], ["H", 0.5, 0.8333, 0.2712], ["H", 0.5, 0.3333, 0.2712], ["H", 0.6667, 0.6667, 0.2712], ["H", 0.8333, 0.0, 0.2712], ["H", 0.6667, 0.1667, 0.2712], ["H", 0.8333, 0.5, 0.2712], ["H", 0.0, 0.8333, 0.2712], ["H", 0.0, 0.3333, 0.2712], ["N", 0.0577, 0.9069, 0.7286], ["Hf", 0.6459, 0.0926, 0.8788], ["Al", 0.0144, 0.348, 0.6909], ["O", 0.5413, 0.3618, 0.861], ["Hf", 0.6563, 0.6442, 0.9315], ["O", 0.8138, 0.4831, 0.8417], ["N", 0.83, 0.7557, 0.8392], ["Al", 0.5676, 0.4578, 0.7703], ["O", 0.669, 0.3194, 0.6701], ["O", 0.4335, 0.0538, 0.8947], ["Hf", 0.1936, 0.2056, 0.9382], ["O", 0.3589, 0.5212, 0.7187], ["O", 0.601, 0.8985, 0.9027], ["O", 0.1601, 0.3467, 0.6698], ["Hf", 0.6596, 0.7394, 0.8109], ["O", 0.1758, 0.4215, 0.773], ["O", 0.8456, 0.8443, 0.9113], ["N", 0.3077, 0.1631, 0.674], ["N", 0.311, 0.7554, 0.9042], ["Al", 0.6582, 0.1592, 0.6898], ["Al", 0.8507, 0.6288, 0.8145], ["N", 0.629, 0.126, 0.7303], ["N", 0.0527, 0.7664, 0.9058], ["N", 0.6956, 0.2805, 0.905], ["Hf", 0.3582, 0.6401, 0.7552], ["O", 0.8007, 0.9341, 0.7374], ["Al", 0.8618, 0.1252, 0.818], ["O", 0.7556, 0.5861, 0.8979], ["O", 0.9972, 0.4462, 0.9044], ["Hf", 0.3283, 0.3211, 0.7066], ["O", 0.1381, 0.8176, 0.9621], ["Hf", 0.8356, 0.7547, 0.7425], ["O", 0.4408, 0.5115, 0.7818], ["N", 0.9545, 0.5604, 0.7895], ["Al", 0.3661, 0.8467, 0.6922], ["N", 0.5749, 0.3075, 0.793], ["Al", 0.9951, 0.8321, 0.9407], ["O", 0.3866, 0.2764, 0.9138], ["O", 0.9857, 0.4043, 0.7277], ["Hf", 0.1363, 0.0789, 0.8294], ["N", 0.502, 0.4989, 0.6722], ["O", 0.483, 0.6282, 0.8369], ["N", 0.6404, 0.8219, 0.9565], ["Al", 0.3684, 0.9231, 0.8138], ["O", 0.8502, 0.1347, 0.8968], ["Al", 0.1146, 0.6139, 0.8147], ["O", 0.2906, 0.6721, 0.7992], ["O", 0.2591, 0.4982, 0.8659], ["Hf", 0.7852, 0.334, 0.8066], ["O", 0.6699, 0.8377, 0.6705], ["Hf", 0.8106, 0.9975, 0.9321], ["Hf", 0.6703, 0.0023, 0.7633], ["Al", 0.4655, 0.8353, 0.9387], ["O", 0.2772, 0.9462, 0.7792], ["O", 0.1554, 0.265, 0.8966], ["N", 0.8385, 0.1778, 0.674], ["Hf", 0.1222, 0.6405, 0.9304], ["O", 0.0096, 0.1619, 0.8411], ["N", 0.1681, 0.8167, 0.672], ["Al", 0.1891, 0.9838, 0.693], ["O", 0.1857, 0.7786, 0.8361], ["O", 0.7452, 0.9508, 0.8069], ["Al", 0.9093, 0.7787, 0.8788], ["O", 0.0048, 0.9852, 0.6687], ["O", 0.4616, 0.7936, 0.7185], ["O", 0.5198, 0.5033, 0.962], ["N", 0.0511, 0.1929, 0.7229], ["N", 0.7362, 0.636, 0.7811], ["Al", 0.7161, 0.4281, 0.8778], ["O", 0.8348, 0.1788, 0.959], ["Al", 0.0155, 0.2942, 0.7549], ["O", 0.5294, 0.0304, 0.7887], ["Hf", 0.2422, 0.8883, 0.8776], ["O", 0.3205, 0.6838, 0.9611], ["O", 0.175, 0.6865, 0.7406], ["O", 0.4966, 0.5936, 0.8999], ["Hf", 0.8806, 0.025, 0.6971], ["O", 0.2892, 0.1774, 0.7427], ["Al", 0.1933, 0.8597, 0.746], ["O", 0.0649, 0.4396, 0.8299], ["Al", 0.4567, 0.2578, 0.8278], ["O", 0.8458, 0.6528, 0.6659], ["Al", 0.9943, 0.6562, 0.6862], ["N", 0.8578, 0.2102, 0.7806], ["O", 0.3598, 0.6928, 0.6683], ["Al", 0.5073, 0.6717, 0.6943], ["N", 0.774, 0.2051, 0.8425], ["Hf", 0.3741, 0.3918, 0.8788], ["O", 0.6731, 0.3283, 0.9622], ["O", 0.3287, 0.9644, 0.7175], ["Al", 0.9876, 0.5524, 0.7478], ["Al", 0.102, 0.079, 0.7492], ["O", 0.0527, 0.0457, 0.7876], ["O", 0.3326, 0.1624, 0.964], ["Hf", 0.4373, 0.7254, 0.8744], ["Hf", 0.0234, 0.3268, 0.8724], ["O", 0.5542, 0.782, 0.7722], ["O", 0.0041, 0.4997, 0.6692], ["N", 0.5378, 0.367, 0.7313], ["N", 0.0088, 0.0108, 0.9557], ["Hf", 0.6694, 0.4926, 0.6981], ["O", 0.6645, 0.6715, 0.7155], ["N", 0.9788, 0.4928, 0.9613], ["O", 0.0907, 0.956, 0.8673], ["N", 0.4943, 0.0047, 0.9573], ["Hf", 0.4729, 0.1476, 0.7544], ["Hf", 0.2821, 0.468, 0.8156], ["O", 0.5094, 0.0038, 0.6691], ["O", 0.1748, 0.3437, 0.9628], ["O", 0.8365, 0.6904, 0.9616], ["O", 0.4696, 0.9036, 0.8484], ["Hf", 0.5017, 0.1792, 0.9332], ["Al", 0.8401, 0.346, 0.9375], ["N", 0.3035, 0.2951, 0.8322], ["O", 0.3431, 0.0658, 0.8336], ["N", 0.8823, 0.5994, 0.7216]]}, "structure_after_r2scan": {"lattice_angstrom": [[9.228, 5.328, 0.0], [-9.228, 5.328, 0.0], [0.0, 0.0, 43.4]], "sites_fractional": [["Si", 0.0015, 0.4983, 0.6303], ["Si", 0.1683, 0.8289, 0.6321], ["Si", 0.0033, 0.9972, 0.6307], ["Si", 0.1681, 0.3353, 0.6319], ["Si", 0.3376, 0.6679, 0.6311], ["Si", 0.3295, 0.1655, 0.6352], ["Si", 0.4996, 0.4971, 0.6334], ["Si", 0.668, 0.8328, 0.6327], ["Si", 0.5005, 0.9984, 0.6306], ["Si", 0.6656, 0.3296, 0.6312], ["Si", 0.834, 0.6647, 0.6292], ["Si", 0.8354, 0.1674, 0.6326], ["C", 0.1684, 0.6643, 0.6169], ["C", 0.3331, 0.9994, 0.6183], ["C", 0.1669, 0.1674, 0.6176], ["C", 0.3348, 0.4997, 0.6175], ["C", 0.5031, 0.8341, 0.6166], ["C", 0.4989, 0.33, 0.6184], ["C", 0.6665, 0.6658, 0.6175], ["C", 0.8353, 0.9999, 0.6183], ["C", 0.6681, 0.165, 0.6174], ["C", 0.833, 0.4959, 0.6165], ["C", 0.0027, 0.8316, 0.6165], ["C", 0.0002, 0.332, 0.6172], ["Si", 0.1671, 0.6664, 0.5734], ["Si", 0.3329, 0.0001, 0.5741], ["Si", 0.1672, 0.1671, 0.5739], ["Si", 0.3337, 0.4998, 0.5738], ["Si", 0.5007, 0.8333, 0.5733], ["Si", 0.4992, 0.3324, 0.5743], ["Si", 0.666, 0.6664, 0.5738], ["Si", 0.8335, 0.0001, 0.5739], ["Si", 0.667, 0.1663, 0.5735], ["Si", 0.8328, 0.4987, 0.5731], ["Si", 0.001, 0.8334, 0.5732], ["Si", 0.9999, 0.3328, 0.5734], ["C", 0.1667, 0.5, 0.559], ["C", 0.3333, 0.8333, 0.559], ["C", 0.1667, 1.0, 0.559], ["C", 0.3333, 0.3333, 0.559], ["C", 0.5, 0.6667, 0.559], ["C", 0.5, 0.1667, 0.559], ["C", 0.6667, 0.5, 0.559], ["C", 0.8333, 0.8333, 0.559], ["C", 0.6667, 1.0, 0.559], ["C", 0.8333, 0.3333, 0.559], ["C", 0.0, 0.6667, 0.559], ["C", 0.0, 0.1667, 0.559], ["Si", 0.1667, 0.5, 0.5154], ["Si", 0.3333, 0.8333, 0.5154], ["Si", 0.1667, 1.0, 0.5154], ["Si", 0.3333, 0.3333, 0.5154], ["Si", 0.5, 0.6667, 0.5154], ["Si", 0.5, 0.1667, 0.5154], ["Si", 0.6667, 0.5, 0.5154], ["Si", 0.8333, 0.8333, 0.5154], ["Si", 0.6667, 1.0, 0.5154], ["Si", 0.8333, 0.3333, 0.5154], ["Si", 0.0, 0.6667, 0.5154], ["Si", 0.0, 0.1667, 0.5154], ["C", 0.1667, 0.6667, 0.5009], ["C", 0.3333, 0.0, 0.5009], ["C", 0.1667, 0.1667, 0.5009], ["C", 0.3333, 0.5, 0.5009], ["C", 0.5, 0.8333, 0.5009], ["C", 0.5, 0.3333, 0.5009], ["C", 0.6667, 0.6667, 0.5009], ["C", 0.8333, 0.0, 0.5009], ["C", 0.6667, 0.1667, 0.5009], ["C", 0.8333, 0.5, 0.5009], ["C", 0.0, 0.8333, 0.5009], ["C", 0.0, 0.3333, 0.5009], ["Si", 0.1667, 0.6667, 0.4574], ["Si", 0.3333, 0.0, 0.4574], ["Si", 0.1667, 0.1667, 0.4574], ["Si", 0.3333, 0.5, 0.4574], ["Si", 0.5, 0.8333, 0.4574], ["Si", 0.5, 0.3333, 0.4574], ["Si", 0.6667, 0.6667, 0.4574], ["Si", 0.8333, 0.0, 0.4574], ["Si", 0.6667, 0.1667, 0.4574], ["Si", 0.8333, 0.5, 0.4574], ["Si", 0.0, 0.8333, 0.4574], ["Si", 0.0, 0.3333, 0.4574], ["C", 1.0, 0.5, 0.443], ["C", 0.1667, 0.8333, 0.443], ["C", 0.0, 0.0, 0.443], ["C", 0.1667, 0.3333, 0.443], ["C", 0.3333, 0.6667, 0.443], ["C", 0.3333, 0.1667, 0.443], ["C", 0.5, 0.5, 0.443], ["C", 0.6667, 0.8333, 0.443], ["C", 0.5, 1.0, 0.443], ["C", 0.6667, 0.3333, 0.443], ["C", 0.8333, 0.6667, 0.443], ["C", 0.8333, 0.1667, 0.443], ["Si", 1.0, 0.5, 0.3994], ["Si", 0.1667, 0.8333, 0.3994], ["Si", 0.0, 0.0, 0.3994], ["Si", 0.1667, 0.3333, 0.3994], ["Si", 0.3333, 0.6667, 0.3994], ["Si", 0.3333, 0.1667, 0.3994], ["Si", 0.5, 0.5, 0.3994], ["Si", 0.6667, 0.8333, 0.3994], ["Si", 0.5, 1.0, 0.3994], ["Si", 0.6667, 0.3333, 0.3994], ["Si", 0.8333, 0.6667, 0.3994], ["Si", 0.8333, 0.1667, 0.3994], ["C", 0.1667, 0.6667, 0.3848], ["C", 0.3333, 0.0, 0.3848], ["C", 0.1667, 0.1667, 0.3848], ["C", 0.3333, 0.5, 0.3848], ["C", 0.5, 0.8333, 0.3848], ["C", 0.5, 0.3333, 0.3848], ["C", 0.6667, 0.6667, 0.3848], ["C", 0.8333, 0.0, 0.3848], ["C", 0.6667, 0.1667, 0.3848], ["C", 0.8333, 0.5, 0.3848], ["C", 0.0, 0.8333, 0.3848], ["C", 0.0, 0.3333, 0.3848], ["H", 0.1667, 0.6667, 0.3602], ["H", 0.3333, 0.0, 0.3602], ["H", 0.1667, 0.1667, 0.3602], ["H", 0.3333, 0.5, 0.3602], ["H", 0.5, 0.8333, 0.3602], ["H", 0.5, 0.3333, 0.3602], ["H", 0.6667, 0.6667, 0.3602], ["H", 0.8333, 0.0, 0.3602], ["H", 0.6667, 0.1667, 0.3602], ["H", 0.8333, 0.5, 0.3602], ["H", 0.0, 0.8333, 0.3602], ["H", 0.0, 0.3333, 0.3602], ["Si", 0.9948, 0.4994, 0.9996], ["Si", 0.1623, 0.8306, 0.0003], ["Si", 0.0012, 0.0037, 0.9981], ["Si", 0.1676, 0.3382, 0.0011], ["Si", 0.3291, 0.6691, 0.9995], ["Si", 0.3326, 0.1648, 0.0023], ["Si", 0.5022, 0.5004, 0.9999], ["Si", 0.6589, 0.8301, 0.9975], ["Si", 0.4987, 0.0015, 0.9974], ["Si", 0.6676, 0.3342, 0.0005], ["Si", 0.8325, 0.6699, 0.0005], ["Si", 0.8333, 0.1706, 0.9987], ["C", 0.1631, 0.6656, 0.0147], ["C", 0.3313, 0.9975, 0.0143], ["C", 0.1658, 0.1684, 0.0144], ["C", 0.3353, 0.504, 0.0137], ["C", 0.4977, 0.8347, 0.0135], ["C", 0.4998, 0.3331, 0.0147], ["C", 0.6658, 0.6688, 0.0142], ["C", 0.831, 0.0002, 0.0117], ["C", 0.6664, 0.1668, 0.014], ["C", 0.8304, 0.5026, 0.0148], ["C", 0.9991, 0.8369, 0.0143], ["C", 0.9989, 0.3336, 0.0145], ["Si", 0.1661, 0.6664, 0.0579], ["Si", 0.3332, 0.9988, 0.0578], ["Si", 0.1658, 0.1663, 0.0581], ["Si", 0.334, 0.5012, 0.0577], ["Si", 0.4997, 0.8338, 0.0573], ["Si", 0.5004, 0.3336, 0.0581], ["Si", 0.6664, 0.6673, 0.0577], ["Si", 0.8327, 0.9998, 0.0569], ["Si", 0.6666, 0.1661, 0.0575], ["Si", 0.8327, 0.5005, 0.058], ["Si", 0.9998, 0.8343, 0.0579], ["Si", 0.9994, 0.3331, 0.0578], ["C", 0.1667, 0.5, 0.0724], ["C", 0.3333, 0.8333, 0.0724], ["C", 0.1667, 1.0, 0.0724], ["C", 0.3333, 0.3333, 0.0724], ["C", 0.5, 0.6667, 0.0724], ["C", 0.5, 0.1667, 0.0724], ["C", 0.6667, 0.5, 0.0724], ["C", 0.8333, 0.8333, 0.0724], ["C", 0.6667, 1.0, 0.0724], ["C", 0.8333, 0.3333, 0.0724], ["C", 0.0, 0.6667, 0.0724], ["C", 0.0, 0.1667, 0.0724], ["Si", 0.1667, 0.5, 0.116], ["Si", 0.3333, 0.8333, 0.116], ["Si", 0.1667, 1.0, 0.116], ["Si", 0.3333, 0.3333, 0.116], ["Si", 0.5, 0.6667, 0.116], ["Si", 0.5, 0.1667, 0.116], ["Si", 0.6667, 0.5, 0.116], ["Si", 0.8333, 0.8333, 0.116], ["Si", 0.6667, 1.0, 0.116], ["Si", 0.8333, 0.3333, 0.116], ["Si", 0.0, 0.6667, 0.116], ["Si", 0.0, 0.1667, 0.116], ["C", 0.1667, 0.6667, 0.1306], ["C", 0.3333, 0.0, 0.1306], ["C", 0.1667, 0.1667, 0.1306], ["C", 0.3333, 0.5, 0.1306], ["C", 0.5, 0.8333, 0.1306], ["C", 0.5, 0.3333, 0.1306], ["C", 0.6667, 0.6667, 0.1306], ["C", 0.8333, 0.0, 0.1306], ["C", 0.6667, 0.1667, 0.1306], ["C", 0.8333, 0.5, 0.1306], ["C", 0.0, 0.8333, 0.1306], ["C", 0.0, 0.3333, 0.1306], ["Si", 0.1667, 0.6667, 0.1741], ["Si", 0.3333, 0.0, 0.1741], ["Si", 0.1667, 0.1667, 0.1741], ["Si", 0.3333, 0.5, 0.1741], ["Si", 0.5, 0.8333, 0.1741], ["Si", 0.5, 0.3333, 0.1741], ["Si", 0.6667, 0.6667, 0.1741], ["Si", 0.8333, 0.0, 0.1741], ["Si", 0.6667, 0.1667, 0.1741], ["Si", 0.8333, 0.5, 0.1741], ["Si", 0.0, 0.8333, 0.1741], ["Si", 0.0, 0.3333, 0.1741], ["C", 1.0, 0.5, 0.1884], ["C", 0.1667, 0.8333, 0.1884], ["C", 0.0, 0.0, 0.1884], ["C", 0.1667, 0.3333, 0.1884], ["C", 0.3333, 0.6667, 0.1884], ["C", 0.3333, 0.1667, 0.1884], ["C", 0.5, 0.5, 0.1884], ["C", 0.6667, 0.8333, 0.1884], ["C", 0.5, 1.0, 0.1884], ["C", 0.6667, 0.3333, 0.1884], ["C", 0.8333, 0.6667, 0.1884], ["C", 0.8333, 0.1667, 0.1884], ["Si", 1.0, 0.5, 0.2321], ["Si", 0.1667, 0.8333, 0.2321], ["Si", 0.0, 0.0, 0.2321], ["Si", 0.1667, 0.3333, 0.2321], ["Si", 0.3333, 0.6667, 0.2321], ["Si", 0.3333, 0.1667, 0.2321], ["Si", 0.5, 0.5, 0.2321], ["Si", 0.6667, 0.8333, 0.2321], ["Si", 0.5, 1.0, 0.2321], ["Si", 0.6667, 0.3333, 0.2321], ["Si", 0.8333, 0.6667, 0.2321], ["Si", 0.8333, 0.1667, 0.2321], ["C", 0.1667, 0.6667, 0.2466], ["C", 0.3333, 0.0, 0.2466], ["C", 0.1667, 0.1667, 0.2466], ["C", 0.3333, 0.5, 0.2466], ["C", 0.5, 0.8333, 0.2466], ["C", 0.5, 0.3333, 0.2466], ["C", 0.6667, 0.6667, 0.2466], ["C", 0.8333, 0.0, 0.2466], ["C", 0.6667, 0.1667, 0.2466], ["C", 0.8333, 0.5, 0.2466], ["C", 0.0, 0.8333, 0.2466], ["C", 0.0, 0.3333, 0.2466], ["H", 0.1667, 0.6667, 0.2712], ["H", 0.3333, 0.0, 0.2712], ["H", 0.1667, 0.1667, 0.2712], ["H", 0.3333, 0.5, 0.2712], ["H", 0.5, 0.8333, 0.2712], ["H", 0.5, 0.3333, 0.2712], ["H", 0.6667, 0.6667, 0.2712], ["H", 0.8333, 0.0, 0.2712], ["H", 0.6667, 0.1667, 0.2712], ["H", 0.8333, 0.5, 0.2712], ["H", 0.0, 0.8333, 0.2712], ["H", 0.0, 0.3333, 0.2712], ["N", 0.056, 0.9036, 0.7288], ["Hf", 0.6473, 0.0929, 0.8789], ["Al", 0.0124, 0.3459, 0.6909], ["O", 0.5402, 0.3564, 0.8613], ["Hf", 0.6576, 0.6431, 0.9317], ["O", 0.8139, 0.481, 0.8417], ["N", 0.8341, 0.7566, 0.8393], ["Al", 0.5671, 0.4545, 0.7708], ["O", 0.667, 0.318, 0.6703], ["O", 0.4352, 0.053, 0.8951], ["Hf", 0.1944, 0.2036, 0.9382], ["O", 0.3571, 0.5189, 0.7193], ["O", 0.6026, 0.8978, 0.9028], ["O", 0.1591, 0.3456, 0.67], ["Hf", 0.6615, 0.7377, 0.8111], ["O", 0.1763, 0.4245, 0.7734], ["O", 0.8468, 0.8432, 0.9117], ["N", 0.307, 0.1612, 0.6744], ["N", 0.3119, 0.7539, 0.9046], ["Al", 0.6572, 0.1579, 0.6899], ["Al", 0.8533, 0.628, 0.8147], ["N", 0.6298, 0.1255, 0.7306], ["N", 0.0541, 0.7651, 0.906], ["N", 0.6979, 0.2804, 0.9053], ["Hf", 0.3585, 0.6397, 0.7555], ["O", 0.8013, 0.9343, 0.7369], ["Al", 0.8614, 0.1233, 0.8183], ["O", 0.7553, 0.584, 0.8982], ["O", 0.999, 0.4432, 0.9047], ["Hf", 0.3203, 0.3178, 0.7064], ["O", 0.1378, 0.8152, 0.9625], ["Hf", 0.8325, 0.7507, 0.7423], ["O", 0.4409, 0.5091, 0.7825], ["N", 0.9534, 0.5561, 0.7895], ["Al", 0.365, 0.8445, 0.6924], ["N", 0.5722, 0.3035, 0.7935], ["Al", 0.9959, 0.8305, 0.9408], ["O", 0.3882, 0.277, 0.9142], ["O", 0.986, 0.402, 0.7277], ["Hf", 0.1324, 0.0735, 0.8296], ["N", 0.4985, 0.4976, 0.6726], ["O", 0.4863, 0.6243, 0.8377], ["N", 0.6411, 0.8216, 0.9569], ["Al", 0.3623, 0.9121, 0.8131], ["O", 0.8497, 0.135, 0.8972], ["Al", 0.1134, 0.609, 0.8146], ["O", 0.294, 0.6783, 0.7997], ["O", 0.2603, 0.4974, 0.8661], ["Hf", 0.7838, 0.332, 0.8064], ["O", 0.6709, 0.8384, 0.6709], ["Hf", 0.8105, 0.9956, 0.9321], ["Hf", 0.6697, 0.9997, 0.7636], ["Al", 0.4653, 0.8346, 0.9389], ["O", 0.2717, 0.9424, 0.7797], ["O", 0.1579, 0.2668, 0.8971], ["N", 0.8373, 0.1776, 0.6741], ["Hf", 0.1225, 0.6388, 0.9303], ["O", 0.0049, 0.154, 0.8422], ["N", 0.1676, 0.8152, 0.6724], ["Al", 0.1881, 0.9824, 0.6933], ["O", 0.1774, 0.7708, 0.8366], ["O", 0.7409, 0.9483, 0.8081], ["Al", 0.9131, 0.7799, 0.879], ["O", 0.0043, 0.9841, 0.669], ["O", 0.4609, 0.7921, 0.7188], ["O", 0.5226, 0.5034, 0.9624], ["N", 0.0517, 0.1917, 0.7227], ["N", 0.7378, 0.6335, 0.7813], ["Al", 0.7165, 0.4269, 0.8778], ["O", 0.8364, 0.1769, 0.9595], ["Al", 0.0174, 0.2937, 0.7551], ["O", 0.5242, 0.023, 0.7881], ["Hf", 0.2455, 0.8873, 0.8769], ["O", 0.3212, 0.6834, 0.9615], ["O", 0.1738, 0.6846, 0.7409], ["O", 0.496, 0.5918, 0.9007], ["Hf", 0.8769, 0.0221, 0.6966], ["O", 0.2862, 0.1743, 0.7422], ["Al", 0.1915, 0.8574, 0.7462], ["O", 0.0673, 0.4367, 0.8301], ["Al", 0.4529, 0.2514, 0.8282], ["O", 0.8448, 0.6524, 0.6664], ["Al", 0.9925, 0.6543, 0.6865], ["N", 0.8587, 0.2072, 0.7808], ["O", 0.3586, 0.6909, 0.6687], ["Al", 0.5045, 0.6679, 0.6944], ["N", 0.7724, 0.2034, 0.8425], ["Hf", 0.3764, 0.3916, 0.879], ["O", 0.6724, 0.3257, 0.9625], ["O", 0.3278, 0.9619, 0.718], ["Al", 0.9865, 0.5495, 0.7478], ["Al", 0.0993, 0.0758, 0.7491], ["O", 0.0509, 0.047, 0.7875], ["O", 0.3332, 0.1625, 0.9643], ["Hf", 0.4385, 0.7236, 0.8749], ["Hf", 0.026, 0.3246, 0.8727], ["O", 0.5569, 0.7782, 0.7722], ["O", 0.0029, 0.4983, 0.6694], ["N", 0.5366, 0.3648, 0.732], ["N", 0.0098, 0.0093, 0.9563], ["Hf", 0.665, 0.4875, 0.6983], ["O", 0.661, 0.6673, 0.7158], ["N", 0.9796, 0.4911, 0.9614], ["O", 0.0924, 0.957, 0.8684], ["N", 0.4954, 0.0045, 0.9576], ["Hf", 0.4704, 0.1433, 0.754], ["Hf", 0.2843, 0.4656, 0.816], ["O", 0.5081, 0.0023, 0.6694], ["O", 0.1767, 0.3404, 0.9632], ["O", 0.8372, 0.6902, 0.962], ["O", 0.4614, 0.8977, 0.8488], ["Hf", 0.5026, 0.1789, 0.9334], ["Al", 0.8433, 0.3447, 0.9374], ["N", 0.3002, 0.2906, 0.8327], ["O", 0.3393, 0.0591, 0.834], ["N", 0.8792, 0.5954, 0.7218]]}, "definitions": "The barrier for holes is the channel's valence edge less the insulator's, and that for electrons is the insulator's conduction edge less the channel's. By our own rule, the glass's valence edge passes over one filled level for every 20 anions, which in oxides usually puts it 0.2 to 0.7 eV under the highest, and with nitrogen can put it further. Its conduction edge passes over up to as many empty levels that are spread over fewer than ten atoms.", "run_times": ["r²SCAN and HSE06 on the channel's crystal (8 atoms): 8 s on 16 vCPUs (Intel Xeon).", "melt, quench and vibrations of the glass with PET-MAD, 6 runs (111 atoms): 2,237 to 5,123 s each on 4 vCPUs (AMD EPYC).", "r²SCAN relaxation of the glass in the DFT code, 6 runs (111 atoms): 168 to 415 s each on 16 vCPUs (AMD EPYC, Intel Xeon).", "levels of the glass in the DFT code, once with HSE06 and twice with dielectric-dependent PBE0, 6 runs (111 atoms): 306 to 1,129 s each on 16 vCPUs (AMD EPYC, Intel Xeon).", "melt and quench of the insulator on the channel with PET-MAD, 10 runs (284 atoms): 829 to 1,702 s each on 16 vCPUs (AMD EPYC, Intel Xeon).", "r²SCAN relaxation of the stack in the DFT code, 10 runs (380 atoms): 217 to 517 s each on 16 vCPUs (Intel Xeon)."]}